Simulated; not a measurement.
{"material": "amorphous SiO₂/largely crystalline HfO₂ with an oxide layer of 75% Ca and 25% Na", "family": "dipole layers between amorphous silica and largely crystalline hafnia", "design": {"dopant": "Ca", "codopant": "Na", "share": 25}, "added_cations_1e14_per_cm2": {"Ca": 5.44, "Na": 1.81}, "method": "Learned potentials made this structure. NEP89 quenched the two films, and PET-MAD relaxed them, and then, with every mass set to 25 u, melted the middle of the stack at 5000 K, held it at 3200 K for 4.5 ps, cooled it to 1400 K in 9 ps and then to 100 K, and relaxed it. r²SCAN at 500 eV (PAW, Γ point, dipole correction) then relaxed it for up to 12 steps, towards 0.12 eV/Å. Atoms tagged 0 stayed where the potentials put them, and those tagged 2 moved as one body. The undoped stacks' and crystalline oxides' values were calculated beforehand in the DFT code, with the same PAW files. A threshold shift is the vacuum step of a blank, which is the same stack with a layer of HfO₂, less this stack's.", "check_against_measurements": "This method missed its check: for six elements, differences between mean shifts were 0.32 V off, where 0.25 was allowed and predicting no change gives 0.44. That supports a large change's direction, and not its size. The other quantities are unchecked. No measured shift was compared for Ca. No measured shift was compared for Na.", "limits": "There is no silicon channel, gate metal or fixed charge, and the layer was put at the interface by hand. The potentials have no explicit long-range electrostatics. PET-MAD's energies favour large dipoles more than r²SCAN's do, so it probably exaggerates differences between layers. The slab's free faces can set its gap. The melt's height is fixed by an assumed volume for each oxide, which the added thickness mostly repeats.", "note": "This is one small glass. Its step scatters from glass to glass by 0.6 to 1.2 V, depending on the layer, so only the mean of many is a prediction. A state's shares are as the DFT code divides it among the atoms, and another division would give other shares.", "zero_of_the_shifts": "The blank only adds HfO₂ to HfO₂, which should shift nothing, yet its vacuum step lies 0.26 ± 0.05 V from that of the stack with no layer, for an unknown cause. So the zero of these shifts is unsure by about that much, and those from the blank were mostly more negative than the measured ones.", "threshold_shift_of_all_cells_V": {"mean": -1.138, "standard_error": 0.086, "cells": 128, "mean_from_the_stack_with_no_layer": -0.874}, "r2SCAN": {"vacuum_step_hafnia_less_silica_eV": -0.232, "slab_gap_eV": 3.743, "highest_filled_state_shares": {"O": 0.95, "Si": 0.0, "Hf": 0.05, "Ca": 0.0, "Na": 0.0}, "lowest_empty_state_shares": {"O": 0.51, "Si": 0.05, "Hf": 0.06, "Ca": 0.21, "Na": 0.17}, "threshold_shift_V": -1.269, "largest_force_left_eV_per_angstrom": 0.083, "dopants": {"Ca": {"effective_coordination_number": 4.66, "oxygen_bond_angstrom": 2.334, "share_of_its_oxygens_on_Si": 0.7, "share_of_its_oxygens_on_Hf": 0.35}, "Na": {"effective_coordination_number": 3.42, "oxygen_bond_angstrom": 2.283, "share_of_its_oxygens_on_Si": 0.57, "share_of_its_oxygens_on_Hf": 0.57}}, "Si_O_Si_bridges": 44, "oxygens_on_one_Si": 9, "O_O_bonds": 0}, "structure_from_the_learned_potentials": {"cell_angstrom": [10.5, 10.5, 29.0], "elements": "O Si O O O O Si O O O Si O O O Si O O Si O Si O Si O O O Si O Si Si O Si Si O O O O Si O O O O O Si O O O O O Si Si Si Si O O O O O O O O Si O O Si Si Si O O Si O Si O O Hf O Hf Hf Hf Hf O Hf O Hf Hf O O Hf O Hf O Hf O Hf O O Hf O O O Hf O Hf O O O O O O O O O O Hf O O O O O O O O O O O Hf Hf Hf O Hf O O Hf O O O O Hf O Hf O Hf O O O O Ca O Ca O O O O Ca Ca O Ca Na Ca Na", "tags": "010100001001101001000101011101000010001111011110110101011011111010010011112211221221121212112222111112212221122121222111122212211112121112222121111111111111111", "positions_angstrom": [[2.121, 7.28, 5.488], [6.29, 8.606, 10.237], [10.264, 1.556, 8.223], [4.858, 5.264, 15.976], [2.691, 8.242, 7.978], [8.355, 8.876, 7.043], [4.831, 10.38, 6.372], [0.05, 10.174, 6.263], [5.398, 1.773, 12.29], [6.27, 8.581, 8.611], [0.687, 0.964, 7.0], [1.081, 9.958, 11.286], [1.631, 3.039, 10.073], [10.127, 7.461, 5.86], [1.34, 8.289, 11.502], [0.096, 8.623, 8.275], [5.405, 4.219, 6.638], [4.981, 5.768, 10.383], [1.073, 3.748, 7.828], [0.381, 2.865, 8.983], [3.674, 9.359, 5.794], [8.809, 2.543, 11.187], [3.021, 3.514, 5.965], [7.753, 8.465, 10.761], [0.8, 4.905, 5.504], [6.172, 5.897, 15.208], [4.146, 2.43, 14.568], [3.966, 2.043, 13.023], [0.868, 6.426, 6.072], [6.493, 4.724, 13.982], [1.425, 3.586, 6.253], [3.498, 0.993, 8.595], [4.831, 1.484, 5.898], [4.603, 10.494, 7.964], [5.677, 10.037, 10.836], [6.742, 6.724, 6.881], [9.913, 8.779, 6.813], [4.023, 2.496, 8.197], [3.218, 0.746, 10.149], [3.456, 5.23, 10.642], [7.302, 0.023, 12.907], [8.129, 3.687, 12.155], [6.857, 8.356, 7.125], [2.693, 5.455, 13.869], [1.782, 7.432, 12.847], [9.543, 3.248, 9.882], [5.945, 4.993, 11.429], [1.055, 6.288, 7.691], [1.356, 5.863, 13.134], [7.164, 4.933, 12.496], [1.317, 7.613, 8.581], [9.274, 7.216, 12.983], [0.813, 2.128, 5.85], [10.151, 8.004, 11.85], [2.126, 0.716, 7.742], [3.093, 8.843, 11.53], [3.054, 0.683, 12.785], [6.137, 9.443, 6.129], [7.55, 1.51, 10.729], [1.428, 7.385, 10.148], [2.696, 10.404, 11.417], [9.779, 1.613, 12.022], [3.182, 3.182, 12.186], [5.452, 5.758, 7.252], [6.469, 0.693, 11.712], [3.242, 7.932, 6.46], [4.287, 6.706, 6.645], [5.225, 7.357, 10.757], [4.372, 2.923, 6.654], [5.309, 5.519, 8.858], [2.367, 4.056, 11.119], [8.038, 6.294, 12.494], [9.731, 1.596, 17.766], [7.846, 5.698, 18.157], [2.605, 3.314, 21.491], [4.355, 4.728, 21.976], [4.432, 5.72, 18.167], [9.586, 3.025, 19.339], [4.355, 9.975, 21.99], [6.11, 5.84, 21.696], [6.15, 8.327, 19.353], [9.604, 3.31, 21.495], [0.855, 4.725, 21.976], [2.628, 8.23, 19.369], [6.204, 4.294, 17.891], [2.605, 0.588, 21.694], [9.589, 8.315, 19.346], [4.354, 8.601, 23.462], [0.874, 0.452, 18.272], [7.851, 3.352, 23.449], [4.299, 0.426, 18.269], [5.801, 7.311, 14.498], [9.606, 2.059, 23.078], [2.604, 8.562, 21.506], [4.352, 3.356, 23.447], [0.856, 9.973, 21.99], [7.818, 1.907, 19.364], [6.111, 6.888, 17.87], [0.805, 9.714, 19.85], [0.916, 5.652, 18.108], [6.047, 9.672, 17.795], [7.857, 4.726, 21.98], [0.855, 6.16, 23.507], [7.898, 9.703, 19.716], [4.356, 0.917, 23.507], [6.102, 3.315, 21.492], [6.103, 8.563, 21.507], [0.873, 4.401, 19.789], [7.862, 4.422, 19.855], [0.856, 0.916, 23.508], [0.858, 3.354, 23.447], [7.643, 0.777, 15.882], [2.606, 7.307, 23.086], [4.384, 4.45, 19.814], [7.861, 6.159, 23.51], [9.605, 0.582, 21.699], [6.107, 0.588, 21.696], [0.856, 7.203, 19.548], [9.531, 4.359, 17.852], [4.316, 1.879, 19.698], [9.715, 9.563, 17.674], [9.606, 5.838, 21.692], [9.603, 8.559, 21.505], [4.355, 6.161, 23.506], [6.09, 3.009, 19.395], [7.854, 9.973, 21.992], [6.106, 2.064, 23.077], [9.6, 6.883, 17.787], [2.604, 3.026, 19.39], [5.85, 1.684, 17.713], [2.587, 1.61, 17.788], [2.606, 2.064, 23.076], [4.367, 9.7, 19.852], [2.604, 5.84, 21.691], [2.694, 6.823, 17.847], [2.584, 9.629, 17.88], [7.874, 0.476, 17.859], [7.856, 0.914, 23.512], [9.607, 7.306, 23.086], [0.856, 8.601, 23.462], [6.107, 7.309, 23.087], [4.396, 7.191, 19.648], [7.851, 8.6, 23.463], [7.879, 7.167, 19.616], [10.319, 6.087, 13.709], [2.823, 4.187, 15.604], [0.895, 5.567, 16.127], [9.221, 10.029, 11.131], [0.866, 1.899, 19.678], [2.71, 4.324, 17.853], [8.926, 8.234, 14.186], [1.166, 4.906, 11.832], [10.352, 7.588, 15.845], [4.082, 7.247, 12.98], [7.6, 5.774, 16.006], [7.012, 9.302, 14.79], [9.498, 4.601, 15.511], [6.053, 2.813, 15.81], [8.98, 1.102, 14.051]]}, "structure_after_r2SCAN": {"cell_angstrom": [10.5, 10.5, 29.0], "elements": "O Si O O O O Si O O O Si O O O Si O O Si O Si O Si O O O Si O Si Si O Si Si O O O O Si O O O O O Si O O O O O Si Si Si Si O O O O O O O O Si O O Si Si Si O O Si O Si O O Hf O Hf Hf Hf Hf O Hf O Hf Hf O O Hf O Hf O Hf O Hf O O Hf O O O Hf O Hf O O O O O O O O O O Hf O O O O O O O O O O O Hf Hf Hf O Hf O O Hf O O O O Hf O Hf O Hf O O O O Ca O Ca O O O O Ca Ca O Ca Na Ca Na", "tags": "010100001001101001000101011101000010001111011110110101011011111010010011112211221221121212112222111112212221122121222111122212211112121112222121111111111111111", "positions_angstrom": [[2.121, 7.28, 5.488], [6.342, 8.524, 10.235], [10.264, 1.556, 8.223], [5.061, 5.051, 15.908], [2.691, 8.242, 7.978], [8.355, 8.876, 7.043], [4.831, 10.38, 6.372], [0.05, 10.174, 6.263], [5.508, 1.698, 12.216], [6.27, 8.581, 8.611], [0.687, 0.964, 7.0], [1.161, 9.877, 11.317], [1.66, 3.003, 10.052], [10.127, 7.461, 5.86], [1.42, 8.206, 11.504], [0.096, 8.623, 8.275], [5.405, 4.219, 6.638], [5.059, 5.69, 10.402], [1.073, 3.748, 7.828], [0.381, 2.865, 8.983], [3.674, 9.359, 5.794], [8.882, 2.444, 11.151], [3.021, 3.514, 5.965], [7.825, 8.363, 10.693], [0.8, 4.905, 5.504], [6.351, 5.718, 15.14], [4.301, 2.278, 14.521], [4.091, 1.92, 12.981], [0.868, 6.426, 6.072], [6.542, 4.608, 13.862], [1.425, 3.586, 6.253], [3.498, 0.993, 8.595], [4.831, 1.484, 5.898], [4.603, 10.494, 7.964], [5.742, 9.949, 10.836], [6.742, 6.724, 6.881], [9.913, 8.779, 6.813], [4.023, 2.496, 8.197], [3.248, 0.708, 10.145], [3.554, 5.12, 10.683], [7.423, -0.085, 12.846], [8.229, 3.547, 12.163], [6.857, 8.356, 7.125], [2.914, 5.423, 13.777], [1.877, 7.384, 12.861], [9.56, 3.252, 9.874], [6.12, 4.876, 11.301], [1.055, 6.288, 7.691], [1.505, 5.798, 13.148], [7.282, 4.819, 12.429], [1.317, 7.613, 8.581], [9.391, 7.092, 12.975], [0.813, 2.128, 5.85], [10.236, 7.909, 11.84], [2.126, 0.716, 7.742], [3.175, 8.743, 11.46], [3.208, 0.536, 12.777], [6.137, 9.443, 6.129], [7.638, 1.408, 10.672], [1.466, 7.325, 10.129], [2.781, 10.306, 11.398], [9.891, 1.504, 11.924], [3.228, 3.029, 12.173], [5.452, 5.758, 7.252], [6.572, 0.599, 11.675], [3.242, 7.932, 6.46], [4.287, 6.706, 6.645], [5.311, 7.273, 10.796], [4.372, 2.923, 6.654], [5.309, 5.519, 8.858], [2.442, 3.96, 11.13], [8.172, 6.17, 12.448], [10.015, 1.248, 17.641], [8.11, 5.369, 18.034], [2.895, 2.954, 21.336], [4.646, 4.368, 21.822], [4.686, 5.406, 18.054], [9.877, 2.693, 19.184], [4.645, 9.615, 21.835], [6.4, 5.48, 21.542], [6.427, 8.0, 19.199], [9.894, 2.95, 21.34], [1.145, 4.365, 21.822], [2.905, 7.901, 19.22], [6.477, 3.957, 17.729], [2.895, 0.228, 21.539], [9.862, 7.979, 19.204], [4.644, 8.241, 23.307], [1.167, 0.115, 18.128], [8.141, 2.992, 23.295], [4.578, 0.101, 18.128], [5.959, 7.159, 14.497], [9.896, 1.699, 22.924], [2.894, 8.202, 21.352], [4.642, 2.996, 23.293], [1.146, 9.613, 21.835], [8.097, 1.584, 19.226], [6.38, 6.558, 17.753], [1.094, 9.365, 19.694], [1.176, 5.337, 17.964], [6.337, 9.337, 17.607], [8.147, 4.366, 21.825], [1.145, 5.8, 23.353], [8.192, 9.372, 19.538], [4.646, 0.557, 23.352], [6.392, 2.955, 21.338], [6.393, 8.203, 21.352], [1.145, 4.059, 19.629], [8.141, 4.082, 19.696], [1.146, 0.555, 23.354], [1.148, 2.994, 23.293], [7.912, 0.547, 15.779], [2.896, 6.946, 22.931], [4.661, 4.094, 19.659], [8.151, 5.799, 23.356], [9.895, 0.222, 21.544], [6.397, 0.228, 21.542], [1.127, 6.86, 19.392], [9.808, 4.023, 17.682], [4.591, 1.532, 19.558], [10.05, 9.202, 17.488], [9.897, 5.478, 21.538], [9.893, 8.199, 21.351], [4.645, 5.801, 23.351], [6.358, 2.676, 19.25], [8.144, 9.613, 21.837], [6.396, 1.703, 22.923], [9.842, 6.546, 17.666], [2.879, 2.687, 19.235], [6.13, 1.36, 17.58], [2.872, 1.275, 17.649], [2.896, 1.704, 22.921], [4.663, 9.355, 19.688], [2.894, 5.48, 21.537], [2.968, 6.504, 17.711], [2.876, 9.292, 17.723], [8.143, 0.185, 17.733], [8.146, 0.554, 23.357], [9.897, 6.946, 22.931], [1.146, 8.241, 23.307], [6.397, 6.949, 22.933], [4.669, 6.857, 19.522], [8.141, 8.24, 23.309], [8.149, 6.833, 19.49], [10.455, 5.993, 13.699], [3.04, 4.049, 15.457], [1.147, 5.359, 15.971], [9.297, 9.916, 11.075], [1.153, 1.555, 19.535], [2.96, 4.004, 17.7], [9.048, 8.102, 14.177], [1.27, 4.824, 11.862], [10.531, 7.448, 15.807], [4.207, 7.208, 13.028], [7.804, 5.499, 15.864], [7.151, 9.145, 14.768], [9.732, 4.394, 15.384], [6.266, 2.623, 15.745], [9.19, 0.901, 13.978]]}, "run_times": ["melt and quench of 2 cells with the learned potential PET-MAD, 64 runs (159 atoms): 2,047 to 5,089 s each on 4 vCPUs (AMD EPYC, Intel Xeon).", "r²SCAN relaxation, 128 runs (159 atoms): 94 to 1,174 s each on 16 vCPUs (AMD EPYC, Intel Xeon).", "HSE06 single point, 4 runs (159 atoms): 416 to 817 s each on 16 vCPUs (AMD EPYC, Intel Xeon)."]}